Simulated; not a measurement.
{"formula": "BaAg3Zn2", "space_group": "Cmcm", "property": "orbital make-up of the electronic states", "method": {"name": "r²SCAN, with Löwdin's projections of the states", "program": "our DFT code", "known_error": "In our tests on 61 crystals, our DFT code and VASP agreed within 0.05 eV on a centre and 1 point on a share nine times in ten, but another choice of orbitals often changes a share by 10 to 60% of itself, and typically moves a centre by 0.1 eV, or by 0.3 for an early metal's d and 0.7 for a metal's p."}, "notes": ["Our DFT code projects the states on free atoms' orbitals, made orthogonal by Löwdin's method, and our own script averages over energy, so counts and shares are approximate.", "A shell's centre is the mean energy of the middle 80% of its filled states, over all its element's atoms, and its marks are the means around their 10% and 90% points. Its count includes its share of the bonds, so a formally empty shell has one too.", "In our tests against measurement (in arXiv:1505.05245 and arXiv:2007.11150), r²SCAN put the d states of Zn and Cd 1.6 to 3.2 eV too high.", "Energies are from the Fermi level, and states are counted down to −12 eV, or −17 for Ba 5p and Zn 3d. A shell may have gaps between its marks, so its centre is a mean and needn't be a level. Weight in a distant band can pull a mark far out, and the centre too.", "Densities of states are of both spins, and are converged to about 5%, except beside narrow peaks and in dips. Those at the Fermi level are averaged over about 0.1 eV, so beside a steep edge they take in its tail.", "The empty d shell of Ba is projected on for the shares, and not for the counts.", "The d shell of Ba is wide enough to take in part of the neighbours' states, so its weight at the Fermi level can be too high.", "These states are calculated without spin–orbit coupling, which would split Ba 5p."], "caution": "Some of these results are doubtful; see the notes after them.", "values": {"filled_shells": {"Ba 5p": {"electrons_per_atom": 6.0, "centre_eV": -14.23, "lower_mark_eV": -14.4, "upper_mark_eV": -14.1}, "Ag 4d": {"electrons_per_atom": 9.9, "centre_eV": -5.12, "lower_mark_eV": -6.2, "upper_mark_eV": -4.3}, "Zn 3d": {"electrons_per_atom": 10.0, "centre_eV": -7.55, "lower_mark_eV": -7.9, "upper_mark_eV": -6.9}}, "states_at_the_fermi_level_per_eV_per_atom": 0.42, "mean_states_per_eV_per_atom_in_ranges_from_the_fermi_level": {"−1.5 to 0 eV": 0.32, "−0.3 to 0 eV": 0.4, "0 to 0.3 eV": 0.48, "0 to 1.5 eV": 0.46}, "shares_at_the_fermi_level_percent": {"Ba 5d": 34, "Ag 4d": 4, "Zn 3d": 1, "the rest": 61}, "states_at_the_fermi_level_per_eV_per_atom_of_its_element": {"Ba 5d": 0.86, "Ag 4d": 0.037, "Zn 3d": 0.007}}, "structure": {"cell": {"a": 10.994, "b": 8.87, "c": 5.389}, "sites": [["Ba", "4c", 0, 0.1764, 0.25], ["Ag", "4c", 0, 0.5641, 0.25], ["Ag", "8g", 0.1946, 0.7707, 0.25], ["Zn", "8e", 0.2892, 0, 0]], "relaxed_in": "r²SCAN", "starting_structure": "a calculated one from the Open Quantum Materials Database"}, "ground_state": {"method": "r²SCAN", "program": "our DFT code", "energy_above_hull_meV_per_atom": 0, "magnetic_order": "none"}, "notes_on_the_results": {"notes": ["Within 1.5 eV of the Fermi level the density of states, per eV and atom and averaged over about 0.1 eV, is highest (0.60) at +0.65 eV. Within 1.5 eV of the Fermi level it is lowest (0.24) at −0.50 eV.", "The rest of the states lies in shells that aren't named, such as most elements' outer s, or in no orbital, as between the atoms. At the Fermi level it is so large that the named shells are a poor description. Most metals' empty p shells aren't projected on, so their neighbours' counts and shares take in part of that weight."]}, "run_times": {"this_property": ["Our DFT code, r²SCAN single point with density of states, 2 runs (12 atoms, 175 k-points, 1,200-point k-mesh for the density of states): 24 to 36 s each on 16 vCPUs (AMD EPYC).", "Of these, the runs added for the analysis of the shells (methods run: r²SCAN) used 6.4 vCPU-minutes.", "Of these, the runs added for the analysis of the Fermi level (methods run: r²SCAN) used 9.6 vCPU-minutes.", "A calculation may also rest on runs that weren't added for it."]}}